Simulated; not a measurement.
{"step": "Mo(PhEt)2* + O* → Mo(cyclo[C(CHCH3)CHCHCHCHCH])(PhEt)* + OH*", "abbreviations": {"PhEt": "ethylbenzene, C8H10"}, "face": "Mo(110)", "about": "Part of a network of reactions for the thermal atomic layer deposition of Mo on itself. The slab was cut from the crystal at rev-vdW-DF2's lattice (a = 3.149 Å), and is 6.7 Å thick, with its lowest 50% of atoms held. In rev-vdW-DF2's tests of this slab with Cl, CO and an adatom, a finer k-mesh than the energies' moved an energy of adsorption by up to 0.03 eV (1.5%), a wider cell (where the site was the same) by 0.02 eV (0.8%), and more held layers by 0.02 eV (0.9%), where the percentages are of those energies' mean size. ", "method": "Plane-wave PAW DFT in our DFT code. rev-vdW-DF2 made the structures and vibrations, from starts that learned potentials proposed, and r²SCAN+rVV10, optB88-vdW and RPBE are single points on those structures. optB88-vdW is close kin to rev-vdW-DF2, so their agreement shows little, and RPBE has no dispersion, so it binds large fragments too weakly. A star marks what is adsorbed. Each fragment is alone in its cell on a clean face, where a film that grows is crowded and rough. Energies are electronic, with no zero-point energy unless they say so. The slab is Mo100, with its lowest 50 atoms held, in a cell of 1.75 nm² by 27.5 Å, with a dipole correction. Its k-mesh is 2×2 shifted for structures and 3×3 for energies, which are extrapolated from a Gaussian smearing of 0.2 eV. Each energy had a search for lower electronic states. rev-vdW-DF2's also tested for a magnet, and the other methods have spin only where it found one. Wavenumbers are with the slab held still, so by the reduced mass the stretch of a bond to one of its atoms is too low, by up to about half where that atom is much the lighter. Reactants and products are each at their lowest found, and apart, from runs that aren't among those timed here. For a metal complex that any cycle doses, a whole silane, H2, O2, O3 and N2O, that is only among the forms in which it lands from the gas. Atoms count as bonded within 1.22 times the sum of their covalent radii plus 0.1 Å, and hollows of different stacking aren't told apart.", "search": "The learned potential PET-MAD began 18 scans and 40 guesses with the bonds half made, and refined the lowest, which it also tried at 24 other places. Another learned potential climbed from 32 copies of the lowest tops. DFT tried 4 of the lowest paths, and a lower one may exist. Moves between sites and conformers are taken to be faster than the step. One calculator jumped between all these structures, which is the likely cause of any warning on its trajectory's energy.", "known_errors": ["Against 15 barriers of small molecules on Ru, Rh, Ir and NiAl, derived from measurements (three are those of functionals that match molecular beams, one of them RPBE), the mean absolute error was 0.41 eV (46% of the mean size) in rev-vdW-DF2, 0.50 (55%) in r²SCAN+rVV10, 0.35 (39%) in optB88-vdW and 0.16 (18%) in RPBE. On average rev-vdW-DF2 put the 7 from the gas 0.56 eV (77%) too low, the 5 splittings on the surface 0.29 eV (31%) too low and the 3 recombinations 0.28 eV (22%) too high. In rev-vdW-DF2, 29 differences between them of over 0.2 eV (0.87 on average) were 58% off, and 86% had the right sign. So rev-vdW-DF2 missed our pass mark (0.2 eV and 25%, with differences under 50% off and 85% right in sign). RPBE met it. Trends between faces are barely tested. No measured case had a halogen, a precursor or a large ligand, or was on Mo or a silicide.", "In all 26 whole reactions that were checked against tabulated enthalpies (of metal halides, carbonyls and RuO₄), all four methods put the way from the gaseous precursor to the film too far uphill, by a mean 1.6 to 1.9 eV a molecule (47% to 57% of the mean size). Their spread doesn't show this error, and how it's shared among the steps is unknown.", "A random 162 steps were searched again on PET-MAD alone, about three times as hard and from another seed. In rev-vdW-DF2 its top was over 0.1 eV lower (about 14% of a typical barrier) in 24, and that much higher in 11. Only 10 of the lower ones were converged saddles that lead to the products, and those were at most 0.5 eV lower.", "As a test of the program alone, VASP made r²SCAN+rVV10 single points on the same structures for 1099 steps of smaller fragments without spin. Its barriers differed from our DFT code's by a mean 0.004 eV (0.6% of their mean size), and by at most 0.03."], "outcome": "The top is a saddle that was converged on DFT's forces, with a negative curvature along its mode. DFT relaxations from its two sides gave the structures before and after it. Those could stop at 0.05 eV/Å, so either may be a shelf and no true minimum.", "top_above_the_reactants_eV": {"rev-vdW-DF2": 1.31, "r²SCAN+rVV10": 1.37, "optB88-vdW": 1.42, "RPBE": 1.42, "range": "0.11 eV, 8% of their mean size (0.11 eV without RPBE)"}, "reaction_energy_eV": {"rev-vdW-DF2": -2.42, "r²SCAN+rVV10": -2.69, "optB88-vdW": -2.09, "RPBE": -1.07, "range": "1.62 eV, 78% of their mean size (0.60 eV without RPBE)", "signs": "agree"}, "rates": {"about": "By transition-state theory, at kT/h over the highest in free energy of the top and the two sides, with no tunnelling, diffusion or count of equivalent paths. Where two fragments meet, a constant is per site, and is to be multiplied by both coverages. The adsorbate's atoms vibrate harmonically on a rigid slab, with imaginary modes and those under 50 cm⁻¹ raised to that, which understates the entropy of what is loosely bound.", "°C": [200, 300, 400], "forward": {"rev-vdW-DF2_zero_point_change_to_the_top_eV": -0.13, "rev-vdW-DF2_prefactor_over_the_top_at_300_°C_per_s": "6.1e+12", "log10_rate_constant_per_s": {"rev-vdW-DF2": [0.2, 2.4, 4.0], "r²SCAN+rVV10": [-0.5, 1.9, 3.6], "optB88-vdW": [-0.9, 1.5, 3.2], "RPBE": [-0.9, 1.5, 3.2], "range": [1.1, 0.9, 0.8], "range_without_RPBE": [1.1, 0.9, 0.8]}}, "backward": {"rev-vdW-DF2_zero_point_change_to_the_top_eV": 0.04, "rev-vdW-DF2_prefactor_over_the_top_at_300_°C_per_s": "8.3e+13", "log10_rate_constant_per_s": {"rev-vdW-DF2": [-26.2, -19.2, -14.3], "r²SCAN+rVV10": [-29.8, -22.2, -16.8], "optB88-vdW": [-23.9, -17.3, -12.7], "RPBE": [-13.0, -8.3, -5.0], "range": [16.8, 13.9, 11.8], "range_without_RPBE": [5.9, 4.9, 4.1]}}}, "in_rev-vdW-DF2": {"apart": {"Mo(PhEt)2*": "C to 1 Mo (×3); C to 3 Mo; C to 2 Mo", "O*": "O to 3 Mo", "Mo(cyclo[C(CHCH3)CHCHCHCHCH])(PhEt)*": "Mo to 4 Mo; C to 1 Mo (×8); C to 2 Mo (×4); C to 3 Mo (×2); H to 1 Mo", "OH*": "O to 3 Mo"}, "along_the_path": {"before": {"eV_against_the_top_on_the_structures_mesh": -1.08, "parting_C6–H8_Å": 1.11, "forming_H8–O38_Å": 2.22, "bonded": "C to 1 Mo (×3); C to 2 Mo; C to 3 Mo; O to 3 Mo"}, "top": {"eV_against_the_top_on_the_structures_mesh": 0.0, "parting_C6–H8_Å": 1.47, "forming_H8–O38_Å": 1.2, "bonded": "C to 1 Mo (×5); H to 1 Mo; C to 2 Mo; C to 3 Mo; O to 3 Mo"}, "after": {"eV_against_the_top_on_the_structures_mesh": -0.58, "parting_C6–H8_Å": 3.91, "forming_H8–O38_Å": 0.97, "bonded": "C to 1 Mo (×5); C to 2 Mo; C to 3 Mo; O to 3 Mo"}}, "at_the_top": {"bonds_to_the_slab_Å": {"C6–Mo(s)": [2.49], "H8–Mo(s)": [1.98], "C9–Mo(s)": [2.66], "C10–Mo(s)": [2.33], "C12–Mo(s)": [2.59, 2.63], "C14–Mo(s)": [2.27], "C16–Mo(s)": [2.49, 2.54, 2.69], "C18–Mo(s)": [2.26], "O38–Mo(s)": [2.06, 2.08, 2.32]}, "own_bonds_Å": {"C2–C6": 1.53, "Mo1–C9": 2.41, "C6–C9": 1.5, "Mo1–C10": 2.33, "C9–C10": 1.47, "Mo1–C12": 2.36, "C10–C12": 1.47, "Mo1–C14": 2.22, "C12–C14": 1.46, "Mo1–C16": 2.42, "C14–C16": 1.48, "Mo1–C18": 2.26, "C9–C18": 1.46, "C16–C18": 1.49, "C20–C24": 1.53, "Mo1–C27": 2.28, "C24–C27": 1.5, "Mo1–C28": 2.26, "C27–C28": 1.43, "Mo1–C30": 2.25, "C28–C30": 1.42, "Mo1–C32": 2.25, "C30–C32": 1.43, "Mo1–C34": 2.28, "C32–C34": 1.42, "Mo1–C36": 2.26, "C27–C36": 1.43, "C34–C36": 1.43, "H8–O38": 1.2}, "bader_charge_e": -1.6, "bader_charges_e": {"Mo1": 1.11, "C2": 0.02, "C6": -0.26, "C9": -0.15, "C10": -0.29, "C12": -0.23, "C14": -0.32, "C16": -0.3, "C18": -0.32, "C20": 0.03, "C24": 0.07, "C27": -0.1, "C28": -0.13, "C30": -0.13, "C32": -0.12, "C34": -0.12, "C36": -0.14, "O38": -1.13}, "work_function_eV": {"clean": 4.84, "with_it": 3.82}, "d_band_centre_of_the_bonded_atoms_when_clean_eV": -0.2, "largest_move_of_a_slab_atom_Å": 0.14, "wavenumbers_cm-1": "1217i 8 37 43 65 73 91 100 106 134 176 182 194 211 217 242 247 262 273 285 315 323 336 355 366 385 395 408 442 450 469 482 514 524 538 550 565 602 628 641 670 678 725 746 773 784 814 823 827 834 841 849 866 881 915 937 948 954 973 982 997 1015 1028 1038 1041 1059 1072 1092 1115 1118 1141 1182 1204 1217 1226 1251 1287 1298 1300 1301 1331 1350 1360 1361 1380 1384 1418 1419 1430 1434 1436 1445 1455 1467 1604 2760 2866 2894 2928 2943 2944 2972 3006 3012 3014 3016 3024 3032 3068 3069 3081 3088 3091 3096", "structure_Å": "Mo1 0.00 0.00 4.07; C2 -3.89 -0.25 3.31; H3 -4.82 -0.79 3.52; H4 -4.17 0.63 2.70; H5 -3.47 0.12 4.26; C6 -2.90 -1.16 2.57; H7 -2.72 -2.08 3.17; H8 -3.94 -1.96 1.90; C9 -1.56 -0.55 2.31; C10 -1.36 0.90 2.40; H11 -2.19 1.54 2.71; C12 -0.03 1.51 2.25; H13 0.07 2.56 2.53; C14 1.16 0.66 2.29; H15 2.15 1.07 2.53; C16 0.97 -0.78 2.00; H17 1.85 -1.43 2.24; C18 -0.36 -1.39 2.32; H19 -0.43 -2.45 2.58; C20 -2.11 -2.49 7.54; H21 -2.35 -1.63 8.18; H22 -2.91 -3.23 7.65; H23 -1.18 -2.94 7.92; C24 -1.95 -2.06 6.08; H25 -1.73 -2.94 5.45; H26 -2.90 -1.64 5.72; C27 -0.86 -1.04 5.91; C28 0.50 -1.44 5.74; H29 0.73 -2.51 5.64; C30 1.55 -0.48 5.63; H31 2.57 -0.82 5.44; C32 1.25 0.91 5.71; H33 2.05 1.65 5.60; C34 -0.09 1.33 5.91; H35 -0.33 2.40 5.95; C36 -1.13 0.37 5.99; H37 -2.17 0.70 6.09; O38 -4.88 -2.47 1.38; Mo(s) -3.21 -1.47 0.12; Mo(s) -0.51 -1.50 0.06; Mo(s) -1.48 1.12 0.09; Mo(s) 1.27 1.05 0.06; Mo(s) 2.25 -1.57 0.01; Mo(s) -6.07 -1.46 0.03; Mo(s) -5.03 -4.09 0.07"}}, "notes": ["Mo(PhEt)2* is taken as it lands from the gas, with no full bond from its Mo to the slab. A form with one may be much lower, and may be the one in which it lands on another face.", "Whatever has over nine atoms other than H is in a wider cell than the rest. Each energy is taken against its own cell's clean slab."], "doubts": ["Some of these results are doubtful; see the notes after them."], "notes_on_the_results": {"doubts": ["Mo(cyclo[C(CHCH3)CHCHCHCHCH])(PhEt)* has a ring that lies on the slab, and holds its Mo by only one carbon, so it's well on the way to splitting."]}, "run_times": ["a search for a fragment's poses with the learned potential PET-MAD (137 atoms): 719 s on 16 vCPUs (AMD EPYC).", "a search for a step's saddles with the learned potential PET-MAD (138 atoms): 2,786 s on 16 vCPUs (AMD EPYC).", "rev-vdW-DF2 search for a saddle and its ends in our DFT code, with the learned potential PET-MAD choosing the steps, 2 runs (138 atoms): 2,506 to 5,545 s each on 16 vCPUs (AMD EPYC).", "rev-vdW-DF2 relaxation of a slab in our DFT code (100 atoms): 112 s on 16 vCPUs (AMD EPYC).", "rev-vdW-DF2 single point on a slab in our DFT code, with a search for lower electronic states, 2 runs (100 atoms): 46 to 698 s each on 16 vCPUs (AMD EPYC).", "r²SCAN+rVV10 single point on a slab in our DFT code, with a search for lower electronic states, 2 runs (100 to 138 atoms): 342 to 513 s each on 16 vCPUs (AMD EPYC).", "optB88-vdW single point on a slab in our DFT code, with a search for lower electronic states, 2 runs (100 to 138 atoms): 82 to 177 s each on 16 vCPUs (AMD EPYC).", "RPBE single point on a slab in our DFT code, with a search for lower electronic states, 2 runs (100 to 138 atoms): 78 to 136 s each on 16 vCPUs (AMD EPYC).", "searches for saddles and their ends with a learned potential, and not DFT (138 atoms): 24 s on one shared H100.", "a run of our DFT code that needed more memory (138 atoms): 262 s on 16 vCPUs (AMD EPYC).", "rev-vdW-DF2 single point on a slab in our DFT code, with a search for lower electronic states (138 atoms): 499 s on 32 vCPUs (AMD EPYC).", "rev-vdW-DF2 force constants of an adsorbate by finite differences in our DFT code, 7 runs (138 atoms): 1,373 to 2,156 s each on 16 vCPUs (AMD EPYC)."]}